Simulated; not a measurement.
{"capacitor": "A film of wurtzite Ga₀.₆₇Sc₀.₃₃N (0001), 8 cation planes thick, at the polar bulk's lattice, between Ta-ended TaN(111) electrodes", "model": "It's a periodic stack at 0 K, which starts as one domain with abrupt, coherent interfaces, though the search may move their outermost anions. One slab of the electrode joins the film's top to the next image's bottom, which shorts the capacitor. The cell's area is 28.4 Å², each plane has 3 of the film's cations, and the electrodes are strained onto it. The alloy is one ordered arrangement, with the same composition in every layer, and its rarer cations in zigzag chains of neighbours across the film, so its gap can differ from a random alloy's. Unless a change is named, the film starts stoichiometric, in whole bilayers. Polarisation is counted from the flat, layered form's, so it points to the metal-polar face.", "method": "Plane-wave PAW DFT in VASP 6.6.1 at 520 eV, with 5 irreducible k-points, Gaussian smearing of 0.15 eV and no spin. For each face the learned potential PET-MAD proposed structures, from a basin-hopping search of the registry and the outermost atoms' places, at one orientation of the electrode. Where it found several low ones, they were ranked by three DFT steps each, in a film of 6 cation planes whose middle was held as in the bulk. The whole stack's atoms and its third cell vector were then relaxed in r²SCAN+rVV10, with PET-MAD proposing the steps. Every other method is a single point on that structure. A barrier is the distance from the Fermi level to the film's band edge, extrapolated to its outermost cations along the straight line of the electrostatic potential at its middle's atoms, whose slope is the field. In a polar (001) fluorite that line is fitted with a tail from each face, which falls to 31% a plane, so its field is the one that the middle would have without the faces' distortions. r²SCAN+rVV10's edges are those of a crystal that repeats the film's middle, on a Γ-centred mesh and without spin–orbit coupling. Each other method's edges are those, moved by its difference from r²SCAN+rVV10 in the bulk. r²SCAN+rVV10, PBEsol, LDA and RPBE, whose gaps are too small, are each self-consistent in the whole stack. The values with HSE06's edges keep r²SCAN+rVV10's potential and Fermi level in the stack. The polarisation is the Berry phase of the crystal that repeats the middle, and the displacement field adds the electrons' response to the film's field, by PBEsol's optical permittivity. A layer's offset is null where it lacks a fifth or more of the bulk's anions. A contact is a pair within 1.2 times the sum of its covalent radii, and isn't a bond where anions lie between two metals.", "known_errors": "These ideal interfaces miss our marks against measured ones, which are rough, oxidised and full of defects. Our 52 barriers with HSE06's edges are a mean of 0.6 eV (28%) off, counting three that we couldn't calculate as wholly wrong, and their changes between electrodes 0.47 eV (94%), with 71% of signs right. In GaN the Fermi level always came out too near the valence band, by up to 1.2 eV. In our own tests, HSE06 in the whole stack differed from its edges alone by a mean of 0.15 eV, and by up to 0.7 (25%). An electrode twice as thick moved two stacks' barriers by up to 0.07 eV (3%), and Quantum ESPRESSO matched VASP's PBEsol barriers to a mean of 0.01 eV (under 1%). The barriers' changes on switching also miss our mark. Eight are a mean of 0.7 eV (130%) from measured ones, which is worse than guessing no change. SrRuO₃'s screening length on BaTiO₃ is 2.1 and 3.4 times two measured ones. An electrode twice as thick moved two stacks' changes by 0.05 eV (14 and 10%). Faces of nearly the same energy can have very different barriers, and the search can miss a lower one. Between HfO₂, Hf₀.₅Zr₀.₅O₂ and ZrO₂ on one electrode, beyond the usual shift between those films, 30% of the barriers differed by over 0.25 eV (14% of their mean), and the worst by 2.5 eV, which can reverse the change on switching. So such a difference may come from the face that was found, and not from the film or electrode.", "numerical_checks": "The relaxation took 7 DFT points, and left a largest force of 0.025 eV/Å. A single point with spin ended with no moment over 0.05 µB. A finer k-mesh moves PBEsol's barriers by up to 0.053 eV (1.7% of its gap), and the voltage across the film from -0.673 to -0.698 V (by 4%).", "doubts": ["The electrode is strained by up to 6.5%.", "Some of these results are doubtful; see the notes after them."], "the_film's_bulk": {"lattice": "stress-free", "atoms_in_its_cell": 12, "that_cell's_r²SCAN+rVV10_edges_A": [5.725, 5.725, 5.174], "angles_deg": [90.0, 90.0, 120.0], "gaps_eV": {"r²SCAN+rVV10": 3.49, "PBEsol": 3.05, "LDA": 3.09, "RPBE": 3.19, "HSE06": 4.32}, "the_polar_phase's_r²SCAN+rVV10_polarisation_across_the_film_uC_per_cm2": 114.9, "its_PBEsol_optical_permittivity": 6.32}, "the_electrodes": {"crystal": "rock-salt TaN", "face": "Ta-ended TaN(111)", "r²SCAN+rVV10_bulk_a_b_c_A": [4.387, 4.387, 4.387], "principal_strains_to_fit_the_film_percent": [6.5, 6.5], "atomic_planes": 7, "atoms_in_its_first_plane": {"Ta": 3}}, "on_switching": {"about": "The downward state is the upward one inverted. Each polarity has its own lowest interfaces, so these include any change in their bonding or registry, which a real electrode may not follow. The effective screening length is ε₀ times the barrier's change over the displacement field's, and is negative where that bonding outweighs the imperfect screening.", "either_electrode": {"electron_barrier_with_the_polarisation_pointing_away_less_towards_it_eV": {"r²SCAN+rVV10": 0.7, "PBEsol": 0.67, "LDA": 0.68, "RPBE": 0.68, "the_methods_agree_in_sign": "yes", "PBEsol_on_a_finer_k-mesh": 0.7}, "r²SCAN+rVV10_effective_screening_length_A": 0.028}}, "polarised_upwards": {"outcome": "It stays polar, with 98% of the bulk's polarisation across its middle.", "between_the_outermost_cation_planes_A": 17.89, "barriers_at_the_bottom_and_top_eV": {"HSE06's edges on r²SCAN+rVV10's line-up": {"for_electrons": [2.12, 1.42], "for_holes": [2.14, 2.85]}, "r²SCAN+rVV10": {"for_electrons": [1.79, 1.09], "for_holes": [1.64, 2.34]}, "PBEsol": {"for_electrons": [1.52, 0.85], "for_holes": [1.47, 2.14]}, "LDA": {"for_electrons": [1.58, 0.89], "for_holes": [1.46, 2.15]}, "RPBE": {"for_electrons": [1.62, 0.94], "for_holes": [1.51, 2.19]}, "PBEsol_on_a_finer_k-mesh": {"for_electrons": [1.49, 0.79], "for_holes": [1.5, 2.2]}}, "upward_field_in_the_film_MV_per_cm": {"r²SCAN+rVV10": -3.9, "PBEsol": -3.8, "LDA": -3.8, "RPBE": -3.8}, "r²SCAN+rVV10_in_the_middle": {"upward_polarisation_of_its_structure_at_no_field_uC_per_cm2": 112.2, "upward_displacement_field_uC_per_cm2": 110.0, "strain_across_the_film_percent": 0.3}, "r²SCAN+rVV10_cation_planes_from_the_bottom": {"height_A": [0.0, 2.53, 5.1, 7.69, 10.29, 12.88, 15.45, 17.89], "cations'_offset_above_their_layer's_anions_A": [1.5, 0.53, 0.56, 0.58, 0.58, 0.56, 0.57, -1.67], "that_offset_in_the_bulk_A": [0.58, 0.58, 0.58, 0.58, 0.58, 0.58, 0.58, 0.58], "states_at_the_Fermi_level_per_eV_and_cation": [0.069, 0.0042, 0.00038, 0.00024, 0.0012, 0.01, 0.048, 0.16], "cations'_mean_Bader_charge_e": [0.84, 1.7, 1.7, 1.7, 1.7, 1.68, 1.34, 0.48]}, "r²SCAN+rVV10_interfaces": {"bottom": {"outermost_cations_to_the_electrode's_first_plane_A": 2.25, "that_plane's_buckling_A": 0.16, "outermost_non-metals'_heights_beyond_those_cations_A": {"N": [0.11, 2.1, 2.3]}, "contacts_from_the_film_to_the_electrode": [{"pair": "N–Ta", "per_nm2": 31.7, "shortest_and_mean_A": [1.95, 2.06]}, {"pair": "Ga–Ta", "per_nm2": 21.1, "shortest_and_mean_A": [2.73, 2.9]}, {"pair": "Sc–Ta", "per_nm2": 10.6, "shortest_and_mean_A": [2.98, 3.1]}], "this_face_has_reacted": "The electrode took 2 of the film's N in each cell, against 3 of its cations in a plane.", "Bader_charge_of_the_electrode's_nearer_half_e_per_nm2": 11.68, "outermost_non-metals'_mean_Bader_charges_e": {"N": -1.64}, "search": "PET-MAD relaxed 192 structures, and DFT tried 4. In J/m² over the chosen one they had 0.05, 0.26, 0.00, 0.36 in r²SCAN+rVV10, roughly, and -0.15, -0.03, 0.00, 0.02 on PET-MAD."}, "top": {"outermost_cations_to_the_electrode's_first_plane_A": 2.7, "that_plane's_buckling_A": 0.31, "outermost_non-metals'_heights_beyond_those_cations_A": {"N": [1.64, 1.67, 1.69]}, "contacts_from_the_film_to_the_electrode": [{"pair": "N–Ta", "per_nm2": 31.7, "shortest_and_mean_A": [1.99, 2.17]}, {"pair": "Ga–Ta", "per_nm2": 7.0, "shortest_and_mean_A": [2.87, 3.11]}, {"pair": "Sc–Ta", "per_nm2": 10.6, "shortest_and_mean_A": [3.04, 3.14]}], "the_film_is_reconstructed_here": "Its outermost cations lie up to 1.5 Å from the bulk's sites.", "this_face_has_reacted": "The electrode took 3 of the film's N in each cell, against 3 of its cations in a plane.", "Bader_charge_of_the_electrode's_nearer_half_e_per_nm2": 12.7, "outermost_non-metals'_mean_Bader_charges_e": {"N": -1.68}, "search": "PET-MAD relaxed 192 structures, and DFT tried 4. In J/m² over the chosen one they had 0.33, 0.00, 0.40, 0.30 in r²SCAN+rVV10, roughly, and -0.02, 0.00, 0.05, 0.09 on PET-MAD."}}, "r²SCAN+rVV10_structure": {"formula": "N33Sc8Ga16Ta12", "cell_A": [[5.725, 0.0, 0.0], [-2.862, 4.958, 0.0], [0.004, -2.163, 30.115]], "atoms_x_y_z_A": "Ta 2.43 1.73 -5.07; Ta -0.28 3.57 -4.39; Ta 2.59 4.85 -4.31; N 3.38 0.46 -3.75; N 3.33 3.01 -3.70; N 0.68 1.70 -3.68; Ta 4.51 1.77 -2.34; N -0.23 3.54 -2.30; Ta 1.75 3.06 -2.22; Ta 1.74 0.31 -2.19; N 2.58 4.91 -2.10; N -1.00 4.93 -0.11; Ga 2.98 1.80 -0.09; Ga 0.12 3.21 0.01; Sc 5.55 0.02 0.08; N 2.98 1.84 1.87; N 0.11 3.16 1.96; N 5.60 0.01 2.19; Sc 1.98 0.02 2.33; Ga -0.97 1.72 2.63; Ga 1.91 3.26 2.63; N 2.05 0.01 4.53; N -1.02 1.78 4.55; N 1.85 3.19 4.55; Sc 0.00 0.01 4.99; Ga 0.01 3.31 5.15; Ga 2.87 1.66 5.16; N 0.08 3.23 7.10; N 2.94 1.74 7.11; N 5.66 0.01 7.14; Ga -0.93 1.67 7.69; Sc 1.95 0.01 7.69; Ga 1.93 3.31 7.69; N -0.99 1.74 9.65; N 1.87 3.24 9.66; N 1.98 0.01 9.83; Ga 2.89 1.70 10.27; Ga 0.02 3.28 10.28; Sc 5.68 0.01 10.34; N 2.97 1.78 12.21; N 0.10 3.21 12.22; N 5.69 0.02 12.52; Sc 2.05 0.02 12.84; Ga 1.92 3.25 12.89; Ga -0.96 1.74 12.91; N 1.82 3.19 14.80; N 4.66 1.80 14.86; N 2.06 0.02 14.96; Sc 5.69 0.02 15.19; Ga 0.00 3.28 15.54; Ga 2.84 1.73 15.61; Ga 0.96 2.23 17.64; Ga 2.54 4.58 17.87; Sc -0.37 4.77 18.15; N 0.43 2.82 19.53; N 3.34 1.19 19.56; N -2.18 4.43 19.58; Ta -1.41 2.68 20.45; Ta 1.50 4.48 20.54; Ta 1.51 1.15 20.77; N -0.35 4.32 21.72; N 2.48 2.96 21.81; N -0.53 1.22 21.82; Ta 3.25 1.16 22.94; Ta 0.58 2.82 22.97; Ta -2.30 4.61 22.97; N 1.55 4.55 24.07; N -1.49 2.70 24.23; N 1.41 1.40 24.31"}}, "notes_on_the_results": {"doubts": ["In this stack, the bottom face reacted in the search and isn't abrupt, as the electrode took 2 of the film's N in each cell, against 3 of its cations in a plane.", "In this stack, the top face reacted in the search and isn't abrupt, as the electrode took 3 of the film's N in each cell, against 3 of its cations in a plane."]}, "run_times": ["r²SCAN+rVV10 relaxation of the film's bulk crystal in VASP (12 atoms): 2,626 s on 32 vCPUs (AMD EPYC).", "r²SCAN+rVV10, PBEsol, LDA, RPBE, TASK band edges of the film's bulk crystal in VASP (12 atoms): 239 s on 32 vCPUs (AMD EPYC).", "HSE06 band edges of the film's bulk crystal in VASP (12 atoms): 3,749 s on 32 vCPUs (AMD EPYC).", "r²SCAN+rVV10 Berry phases and PBEsol optical permittivity of the film's bulk crystal in VASP (12 atoms): 886 s on 32 vCPUs (AMD EPYC).", "r²SCAN+rVV10 relaxation of an electrode's bulk crystal in VASP (8 atoms): 528 s on 16 vCPUs (AMD EPYC).", "search for an interface's structure with the learned potential PET-MAD, 2 runs (45 atoms): 166 to 251 s each on 32 vCPUs (AMD EPYC, Intel Xeon).", "first relaxation of a capacitor with the learned potential PET-MAD, 8 runs (57 to 69 atoms): 13 to 23 s each on 8 vCPUs (AMD EPYC, Intel Xeon).", "r²SCAN+rVV10 relaxation of a capacitor in VASP, with steps from PET-MAD, 8 runs (57 to 69 atoms): 940 to 2,652 s each on 32 vCPUs (AMD EPYC, Intel Xeon).", "r²SCAN+rVV10 single point of a capacitor in VASP, with Bader charges by critic2 (69 atoms): 843 s on 32 vCPUs (Intel Xeon).", "PBEsol, LDA, RPBE single points of a capacitor in VASP (69 atoms): 482 s on 32 vCPUs (Intel Xeon).", "PBEsol single point of a capacitor in VASP (69 atoms): 442 s on 32 vCPUs (AMD EPYC).", "r²SCAN+rVV10 single point of a capacitor with spin in VASP (69 atoms): 1,216 s on 32 vCPUs (AMD EPYC).", "r²SCAN+rVV10 band edges and Berry phase of a crystal that repeats the film's middle in VASP (12 atoms): 91 s on 32 vCPUs (AMD EPYC)."]}